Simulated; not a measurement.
{"formula": "Pm(SO4)F", "space_group": "Pnma", "property": "refractive index and optical absorption", "method": {"name": "r²SCAN by independent particles, moved to HSE06's gap, without excitons, local fields, phonons or spin–orbit coupling", "program": "our DFT code", "known_error": "We have no test with 4f electrons held in the core, and in our tests on 54 other crystals with direct gaps over 1.2 eV, it missed the refractive index measured below the gap by 3% on average."}, "notes": ["The 4f electrons of Pm are held in the core, so every transition from or to them is missing, and the real crystal can absorb light below these onsets.", "The onsets share the error of HSE06's gap. In our tests on 19 crystals other than halides to which it gave over 6 eV, HSE06 missed the measured gap, mostly an edge of absorption, by 0.65 eV on average, and was usually too narrow.", "Coordinates of k are in the reciprocal axes of the conventional cell.", "The remaining notes are on the crystal's structure and ground state.", "Pm is calculated as trivalent, with its 4f electrons held in the core, so their moment and levels are left out. Its PAW file is pslibrary's, regenerated with an added f projector that was set by agreement with VASP.", "The gap in r²SCAN is usually too narrow, but the 4f levels that are left out, above all Pr's and Tb's, can really lie inside a wide gap, and make the real one narrower still."], "structure": {"cell": {"a": 8.572, "b": 7.14, "c": 6.499}, "sites": [["Pm", "4c", 0.0542, 0.25, 0.1483], ["S", "4c", 0.4089, 0.25, 0.8115], ["O", "4c", 0.0166, 0.25, 0.5151], ["O", "4c", 0.2463, 0.25, 0.8752], ["O", "8d", 0.0589, 0.5855, 0.1744], ["F", "4c", 0.2928, 0.25, 0.2994]], "relaxed_in": "r²SCAN", "starting_structure": "a guess, made by putting other elements into another crystal's structure, and relaxing or resizing it with learned potentials"}, "values": {"refractive_index_at_long_wavelengths": 1.62, "electronic_permittivity": 2.63, "refractive_index_at_589_nm": 1.64, "refractive_index_at_589_nm_by_polarisation": {"along a": 1.64, "along b": 1.61, "along c": 1.65}, "birefringence_at_long_wavelengths": 0.032, "birefringence_at_589_nm": 0.033, "abbe_number": 72, "onset_of_direct_absorption_at_1_per_μm_eV": 7.88, "onset_above_band_gap_eV": 0.05, "onset_of_direct_absorption_at_10_per_μm_eV": 8.12, "direct_absorption_at_589_nm_per_μm": 0, "efficiency_of_an_ideal_solar_cell_0.5_μm_thick_by_direct_absorption_percent": 0.0}, "ground_state": {"method": "r²SCAN", "program": "our DFT code", "energy_above_hull_meV_per_atom": 1, "magnetic_order_without_4f_moments": "none"}, "notes_on_the_results": {"notes": ["Every transition is moved up by 1.22 eV, which makes the least direct gap 7.88 eV, as in HSE06. The band gap in HSE06 is 7.83 eV, and without phonons nothing is absorbed between the two.", "The transition across r²SCAN's least direct gap, at a point near k = (0, 0.32, 0), is allowed: its Kane energy 2|p|²/m is 1.08 eV, as a mean over polarisations (2.6 along a, 0.64 along b and 0.03 along c). That is summed over the 4 transitions within about 0.03 eV of the lowest.", "Some polarisation reaches 1 per μm at 7.88 eV, and at 8.01 eV all of them do, a spread of 0.13 eV. By axis, it is first reached at 7.88 eV along a, 7.92 eV along b and 8.01 eV along c.", "Up to 15 eV, the mean ε₂, smoothed by 0.1 eV, has peaks of 1.8 at 8.5 eV and 4.2 at 11.7 eV."]}, "run_times": {"this_property": ["Our DFT code, HSE06 single point with band energies (28 atoms, 3×3×3 k-mesh, bands at 8 k-points): 7.5 min on 16 vCPUs (Intel Xeon).", "Our DFT code, r²SCAN single point with independent-particle optics (28 atoms, 48 k-points, 24-point k-mesh for the optics, 213 bands, k·p interpolation between the k-points): 3.3 min on 4 vCPUs (Intel Xeon).", "Our DFT code, r²SCAN single point with independent-particle optics (28 atoms, 48 k-points, 1 k-point for the optics, 83 empty bands): 60 s on 4 vCPUs (Intel Xeon).", "Together these used 2.3 vCPU-hours."]}}